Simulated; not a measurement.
{"formula": "Sr2ZnIn3", "space_group": "Cm", "property": "Bader charges", "method": {"name": "r²SCAN, with Bader's analysis of the density", "program": "our DFT code", "known_error": "In our tests on over 100 crystals, our DFT code's and VASP's mean charges of an element differed by 0.01 e in the median, and by about 0.3 e at most, in perchlorates, where our DFT code's match a calculation with all the electrons."}, "notes": ["A Bader charge is not an oxidation state: in a salt it's usually smaller, and in an alloy it also counts how the atoms share the space.", "Our own script averages the atoms' charges, and gives any maximum of the density on a bond between two like atoms of a non-metal or metalloid to those atoms.", "Electrons between the atoms, as in an electride, count as an atom's unless the density has a maximum there."], "structure": {"cell": {"a": 11.684, "b": 4.944, "c": 8.076, "beta": 133.7}, "sites": [["Sr", "2a", 0, 0, 0], ["Sr", "2a", 0.0882, 0, 0.5875], ["Zn", "2a", 0.3748, 0, 0.558], ["In", "2a", 0.3819, 0, 0.1972], ["In", "2a", 0.6918, 0, 0.9888], ["In", "2a", 0.7165, 0, 0.4061]], "relaxed_in": "r²SCAN", "starting_structure": "a calculated one from the Alexandria database"}, "values": {"mean_charges_e": {"Sr": 1.33, "Zn": -0.5, "In": -0.72}, "mean_basin_volumes_Å3": {"Sr": 21.3, "Zn": 25.2, "In": 33.6}}, "ground_state": {"method": "r²SCAN", "program": "our DFT code", "energy_above_hull_meV_per_atom": 4, "magnetic_order": "none"}, "run_times": {"this_property": ["Our DFT code, r²SCAN single point with Bader charges (6 atoms, 540 k-points): 47 s on 4 vCPUs (AMD EPYC)."]}}